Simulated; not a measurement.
{"formula": "GeSi", "space_group": "F-43m", "property": "point defect", "of": {"defect": "N on Ge's site"}, "method": {"name": "r²SCAN supercell at one k-point, searched from several starting structures in PBEsol, corrected for its size, and set against HSE06's band edges", "program": "VASP 6.6.1, with our DFT code for the band edges and the permittivity, and pydefect 0.10.1 for the correction", "known_error": "Twenty donors' levels were 0.15 eV from measured ones on average, but the seven deeper than 0.1 eV were 0.4 off and the worst 1.4; formation energies were 0.5 eV off for Schottky and Frenkel pairs, nearly all in halides, and a like calculation of neutral oxygen vacancies was 0.8 eV off."}, "notes": ["N₂ is taken as no richer than at 1000 K and 1 bar, and all else is at 0 K.", "Only the nearest neighbours are listed, so longer bonds may be left out."], "caution": "Some of these results are doubtful; see the notes after them.", "structure": {"cell": {"a": 5.545}, "sites": [["Ge", "4a", 0, 0, 0], ["Si", "4c", 0.25, 0.25, 0.25]], "relaxed_in": "r²SCAN", "starting_structure": "a calculated one from the Materials Project"}, "values": {"host_band_gap_eV": 1.1, "stable_charges": [0, -1], "transition_levels": [{"charges": "0/-1", "above_valence_band_eV": 0.62, "below_conduction_band_eV": 0.48}], "formation_energy_with_fermi_level_at_valence_band_top_eV": {"+1": 4.13, "0": 3.97, "-1": 4.59, "-2": 5.77, "-3": 7.11}, "formation_energy_with_fermi_level_in_mid_gap_eV": 3.97, "growth_for_these_energies": {"favours_the_defect": "most", "chemical_potentials_from_elements_at_0_K_eV": {"N": -2.25, "Ge": 0.0}, "in_equilibrium_with": ["the phases into which the crystal would decompose, in its place", "elemental Ge", "elemental Si", "solid Si₃N₄ from the Materials Project"]}, "unpaired_electrons": {"0": 1, "-1": 0}, "capture_of_a_carrier": {"charge_before": -1, "captures": "hole", "zero_phonon_line_eV": 0.62, "relaxation_energy_eV": 0.18, "mean_phonon_energy_meV": 28, "huang_rhys_factor": 6.3, "classical_barrier_to_nonradiative_capture_eV": 0.28, "emission_peak_if_radiative_eV": 0.44, "emission_width_at_300_K_eV": 0.24}}, "ground_state": {"method": "r²SCAN", "program": "our DFT code", "energy_above_hull_meV_per_atom": 13, "magnetic_order": "none"}, "notes_on_the_results": {"notes": ["Charges from +1 to −3 were calculated, in a supercell of 54 atoms whose images lie 11.8 Å apart. There, at one mean-value k-point, away from Γ, VASP relaxed 20 defect structures with PBEsol, and then, with r²SCAN, the best at each charge that the defect held. A relaxation stops, often at its first step in the second functional, once it is predicted to gain under 4 meV more in the first or 8 meV in the second, and that gain is counted. One that runs out of steps may have up to 50 meV left. The size correction (after Kumagai and Oba) uses a static permittivity of 13.0.", "Aligned by the mean electrostatic potential, HSE06's valence-band top lies 0.20 eV below r²SCAN's, and its conduction-band bottom 0.13 eV above r²SCAN's, whose gap is 0.78 eV with the supercell's settings. Unless it is said below, a deep level stays put while those edges move, so its depth changes by that edge's shift.", "No positive state was found to be stable in the gap (though the crossing (+1/0) lies only 0.16 eV inside the valence band).", "At a charge of 0, with one unpaired electron and 54% of the atoms' spin on one Si, it has 3 Si at 1.86 Å, where Ge had 4 Si at 2.40 Å (of which 1 Si is now 3.15 Å away), and lies 0.5 Å off the site. At a charge of −1, it has 3 Si at 1.83 to 1.86 Å, where Ge had 4 Si at 2.40 Å (of which 1 Si is now 3.01 Å away), and lies 0.7 Å off the site.", "At a charge of +1 it or the atoms near it can rearrange, but the best such structure that was found misses being stable by 0.16 eV where it comes nearest: it has 4 Si at 2.06 Å, where Ge had 4 Si at 2.40 Å.", "These energies put the crystal 13 meV per atom above its competing phases of other formulas, which is within the functional's error, so it is taken as level with them, which narrows the chemical potentials' range or fixes them.", "At a charge of −1 the defect can capture a hole from the valence-band top, which frees 0.62 eV. The atoms then move, by 2.0 amu^½ Å in mass-weighted distance, and give 0.18 eV to phonons, so the emission peaks at 0.44 eV. By the forces that set off that motion, the phonons' mean energy is 28 meV, and so the Huang–Rhys factor is 6.3. That makes the band 0.17 eV wide at half its height in the cold, and 0.24 eV at 300 K. The two states' parabolas cross 0.28 eV up, which is the classical barrier to capture without light. Any error in HSE06's gap passes into these energies. Stiff modes rule the phonons' mean energy, so the Huang–Rhys factor is a lower bound. In our tests in GaN, this method's emission peaks were 0.15 to 0.9 eV too low.", "Another form of this crystal is 5 meV per atom lower, so this one may be unstable to a distortion that this supercell can't hold.", "The remaining notes are on the crystal's structure and ground state.", "At its size, the gap in r²SCAN is typically 20 to 40% too narrow, by our tests, and can be under half the real one."]}, "run_times": {"this_property": ["Our DFT code, r²SCAN single point (2 atoms, 6×6×6 k-mesh): 2 s on 4 vCPUs (AMD EPYC 9R05).", "Our DFT code, HSE06 single point with band energies (2 atoms, 7×7×7 k-mesh, bands at 2 k-points): 6 s on 16 vCPUs (AMD EPYC).", "Our DFT code, r²SCAN single point with band energies (2 atoms, 432 k-points, bands at 4 k-points): 3 s on 4 vCPUs (Intel Xeon 6975P-C).", "Our DFT code, r²SCAN DFPT Γ-point phonons, permittivity and Born charges with their ground state (2 atoms, 7×7×7 k-mesh, 10×10×10 k-mesh for the density and further k-points of its own for the field's response): 12 s on 4 vCPUs (Intel Xeon 6975P-C).", "pydefect, finite-size charge corrections, 22 runs: 2 to 3 s each on 4 vCPUs, summing to 46 s.", "Its runs, timed or not, include those on the perfect crystal, and any on an element, but not those behind its hull of competing phases."]}}